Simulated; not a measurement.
{"formula": "CsErZnTe3", "space_group": "Cmcm", "property": "relaxed structure and ground state", "method": {"name": "PBE0", "program": "our DFT code", "in_general": "The crystal is relaxed with density functional theory in our DFT code, a plane-wave PAW code, using PBE0, a hybrid functional with a quarter of exact exchange, with spin. DFT starts from a learned potential's guess (PET-MAD or PET-OMat) where that lies near the starting structure, and from the starting structure too where the guess goes far. A few collinear magnetic orders are tried wherever a moment survives, and the relaxation keeps the starting symmetry unless such an order lowers it. All this is at 0 K, for perfectly ordered crystals, without zero-point energy, spin–orbit coupling, a Hubbard U or long-range dispersion forces. Here r²SCAN relaxes each crystal first and searches its magnetic orders. PBE0 then relaxes it again on a coarser k-mesh, and its energy is corrected to the usual mesh by the change that r²SCAN shows between the two. In HSE06, where we tested it, that leaves an error of about 2 meV per atom in an insulator, and up to 20 in a metal. Where both functionals give a crystal no moments and a gap of over 0.15 eV, and r²SCAN shows that the coarser mesh displaces its structure, that is corrected in the same way.", "caveats": ["Holding 4f in the core can leave false steps in formation energy against La and Lu, which keep it in the valence. We haven't measured them in PBE0. A frozen 4f shell overstates the lanthanides' contraction. In our r²SCAN tests against measured cells, insulators' volumes were typically 2% too large with Pr or Nd and 1 to 2% too small with Dy to Tm, against 0.5% too large with Y, La or Lu.", "Spin–orbit coupling, which is left out, may narrow this gap. In our tests on 257 tellurides, pooled over methods from PBE and r²SCAN to hybrids and G₀W₀, it took 0.2 eV off the gap in the median, and up to 0.6.", "Our PAW files hold the 4f electrons of Er in the core, as those of a trivalent ion, so its 4f moments and levels are left out unless a method treats that shell by name."]}, "notes": ["Er is calculated as trivalent, with its 4f electrons held in the core, so their moment and levels are left out. Its PAW file is pslibrary's, regenerated by Quantum ESPRESSO 7.5's atomic code with an added f projector that was set by agreement with VASP.", "Holding 4f in the core can leave false steps in formation energy against La and Lu, which keep it in the valence. We haven't measured them in PBE0. A frozen 4f shell overstates the lanthanides' contraction. In our r²SCAN tests against measured cells, insulators' volumes were typically 2% too large with Pr or Nd and 1 to 2% too small with Dy to Tm, against 0.5% too large with Y, La or Lu."], "structure": {"cell": {"a": 4.401, "b": 17.194, "c": 11.626}, "sites": [["Cs", "4c", 0, 0.2528, 0.25], ["Er", "4a", 0, 0, 0], ["Zn", "4c", 0, 0.5359, 0.25], ["Te", "4c", 0, 0.9405, 0.25], ["Te", "8f", 0, 0.3825, 0.5574]], "relaxed_in": "PBE0", "starting_structure": "a measured one from the Crystallography Open Database", "before_relaxation": {"space_group": "Cmcm", "cell": {"a": 4.36, "b": 16.706, "c": 11.534}, "sites": [["Cs", "4c", 0, 0.2552, 0.25], ["Er", "4a", 0, 0, 0], ["Zn", "4c", 0, 0.5398, 0.25], ["Te", "4c", 0, 0.9412, 0.25], ["Te", "8f", 0, 0.3779, 0.5552]]}}, "values": {"volume_Å3_per_atom": 36.66, "density_g_per_cm3": 5.65, "band_gap_eV": 2.8, "least_direct_gap_eV": 2.8, "magnetic_order_without_4f_moments": "none"}, "measured": ["Measured at 153 K: a = 4.360 Å, b = 16.706 Å and c = 11.534 Å (Yao et al., Inorganic Chemistry, 2004; COD 4312036). The relaxed volume is 4.7% larger. In the measured cell, the relaxed fractional coordinates put every atom within 0.09 Å of its measured place."], "notes_on_the_results": {"notes": ["Relaxed CsErZnTe₃: space group Cmcm, 12 atoms in the primitive cell, 36.66 Å³ per atom, 5.65 g/cm³", "Neighbours: Cs has 8 Te (6 at 3.91 and 2 at 4.21 Å). Er has 6 Te (4 at 3.06 and 2 at 3.08 Å) [ErTe₆ octahedron]. Zn has 4 Te (2 at 2.64 and 2 at 2.75 Å) [ZnTe₄ tetrahedron, angles 107 to 116°]. Te1 has 2 Zn at 2.75 Å (107° apart), 2 Er at 3.08 Å and 2 Cs at 3.91 Å. Te2 has 1 Zn at 2.64 Å, 2 Er at 3.06 Å and 3 Cs (2 at 3.91 and 1 at 4.21 Å). The shortest Er–Zn distance is 3.70 Å.", "Formation energy: −1.311 eV per atom, from bcc Cs (space group Im-3m), hcp Er (space group P6_3/mmc), hcp Zn (space group P6_3/mmc) and trigonal Te (space group P3_121).", "Magnetism: no moments. Er's 4f moment is left out, since its 4f electrons are held in the core.", "r²SCAN had relaxed the crystal to 36.36 Å³ per atom.", "Band gap (PBE0): 2.80 eV, direct, at Γ. Spin–orbit coupling, which is left out, may narrow this gap. In our tests on 257 tellurides, pooled over methods from PBE and r²SCAN to hybrids and G₀W₀, it took 0.2 eV off the gap in the median, and up to 0.6. On this structure r²SCAN's gap is 1.79 eV, and direct."]}, "run_times": {"this_calculation": ["Our DFT code, r²SCAN single point, 3 runs (12 atoms): from 9 s (20 k-points) to 24 s (24 k-points, spin-polarised) on 4 vCPUs (AMD EPYC), summing to 50 s.", "Our DFT code, r²SCAN relaxation (12 atoms, 24 k-points, 6 steps): 29 s on 4 vCPUs (AMD EPYC).", "Our DFT code, r²SCAN relaxation (12 atoms, 120 k-points, 3 steps): 27 s on 16 vCPUs (AMD EPYC).", "Our DFT code, PBE0 relaxation (12 atoms, 20 k-points, 6 steps): 6.9 min on 16 vCPUs (AMD EPYC).", "Our DFT code, r²SCAN single point with band energies (12 atoms, 24 k-points, bands at 48 k-points): 9 s on 16 vCPUs (AMD EPYC).", "Our DFT code, r²SCAN single point with band energies (12 atoms, 24 k-points, bands at 4 k-points): 9 s on 4 vCPUs (AMD EPYC).", "Our DFT code, PBE0 single point with band energies (12 atoms, 24 k-points, bands at 1 k-point): 2.3 min on 16 vCPUs (AMD EPYC).", "Together these used 2.7 vCPU-hours."]}}